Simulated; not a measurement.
{"property": "core-level binding energies and their shifts (XPS)", "surface": "bare Cu(100)", "species": "NH2 (amino radical), adsorbed whole. Its N is bonded to 2 Cu of the surface.", "structure_from": "r²SCAN+rVV10 in our DFT code relaxed it, after a search with a learned potential. It's the lowest structure found in which the adsorbate stays whole, and its reactions, which may lead lower, weren't searched for. In that functional it lies at -2.87 eV from the clean slab and the free adsorbate.", "series": ["Core levels after adsorption of NHx on bare Cu(100), changing the number of H", "Core levels after adsorption of the radicals CH3, NH2, OH and F on bare Cu(100), changing the element", "Core levels after adsorption of NH2 on bare Cu, changing the face"], "slab": "The slab was cut from the bulk crystal, with 4 atomic layers. The lowest 2 are held at the bulk's places. Here its cell has 64 Cu, N and 2 H in all, on 1.01 nm², which makes 0.99 of the added species per nm².", "definition": "A binding energy is the energy that takes one electron out of that atom's core shell, with the other electrons relaxed and the nuclei held, as in the main line of an X-ray photoelectron spectrum (XPS). It counts from the Fermi level. For a shift from a gas, the clean face's work function is added. A shift is this line less the other, so that a positive one is a higher binding energy. Its initial-state part is the change in the depth of the shell's Kohn–Sham level without a hole, and its final-state part is the rest, which is negative where the hole is better screened. Satellites, multiplets and vibrations are left out.", "method": "Plane-wave PAW DFT in VASP 6.6.1, in r²SCAN, RPBE and PBEsol, all on that one structure, with a cutoff of 450 eV, real-space projectors, Gaussian smearing of 0.15 eV, a shifted 4×4 mesh, and the Coulomb kernel cut off across the vacuum. The PAW files are Cu, N_GW and H. Each energy is the difference of two self-consistent total energies, with and without the hole (ΔSCF). The hole is spherical and has no spin, and the rest of the core is frozen. The runs have no spin. The electron goes to the Fermi level. Our own classical correction, for a charge and its mirror image with the calculated dipole, takes out the repulsion of the hole's periodic images. Charges are Bader's, from critic2, and count the hole's own. They're only a rough guide to a shift, since a hole makes its atom's basin swell, and the border between two atoms of one element moves easily. So a species' gain of Bader electrons overstates what the hole draws from the slab, most of all where its atom is bonded to the surface. A bond here is a distance within about 0.4 Å of the sum of two covalent radii.", "scale": "The calculation gives only differences, so each functional is made to match one measured line of each element, which no shift depends on: N 1s at 405.52 eV in NH3 gas (as given by Jana and Herbert, 2023); Cu 2p3/2 at 932.7 eV from the Fermi level in copper (as given by the X-Ray Data Booklet).", "known_errors": "Our lab check was on faces of metals, clean and with atoms or small molecules. r²SCAN missed 19 measured shifts of the substrate's own top atoms by 0.07 eV on average, or 20% of their mean size (RPBE by 0.06 eV and PBEsol by 0.06 eV), and by 0.1 at most, and had the right sign in 15 of the 15 of 0.2 eV or more. It missed 34 binding energies by 0.20 eV on average, or 0.05% (RPBE by 0.26 eV and PBEsol by 0.27 eV), and by 0.7 at most. In a change of those from one species or surface to another it missed by 0.29 eV, or 23% of the changes' mean size. That met our own marks. On the molecules by which we chose the PAW files, r²SCAN's shifts differed on average from those of all-electron PySCF, whose whole core relaxes, by 0.04 eV for N (1%; 8 molecules; 0.02 eV in the final-state part alone) and 0.09 eV for Cu (16%; 3 molecules; 0.10 eV in the final-state part alone). In tests on Al, Cu or Ru, a line moved by 0.02 eV on average and 0.07 at most with the holes twice as far apart, at the same coverage (6 holes, in PBEsol); by 0.01 eV on average and 0.02 at most with a finer k-mesh (6 holes, in PBEsol); by 0.04 eV on average and 0.14 at most with a cutoff of 600 eV and exact projectors (6 holes, in r²SCAN). At the top of a tall species the holes' distance moved one by 0.11 eV. No thicker slab of a metal was tested. No shift of a surface species from a free molecule was checked against measurements, and such a one also has the error of the face's vacuum level. The lines are for this coverage, and include the field of the species in the other cells. In three PBEsol tests outside metals, a quarter of the coverage moved a line by 0.14 to 0.37 eV, or 14 to 27% of the species' change to the vacuum level. A line also depends on its structure: bonds 0.02 Å shorter moved one molecule's Hf 4f by 0.22 eV.", "substrate": {"about": "Its own lines are of a hole in a supercell of 64 atoms of the bulk crystal, at the slab's calculated lattice. The scales' crystals have lattices of their own, so even a pure metal's line can differ a little from the one that sets its scale.", "binding_energy_eV": {"Cu 2p3/2": {"r²SCAN": 932.8, "RPBE": 932.81, "PBEsol": 932.81}}, "clean_face's_work_function_eV": {"r²SCAN": 4.59, "RPBE": 4.37, "PBEsol": 4.68}, "work_function_with_the_species_in_r²SCAN_eV": 4.3}, "lines": [{"line": "N 1s", "atom": "N1", "which_is": "N in NH2, bonded to 2 H, and to 2 Cu of the surface", "atoms_like_it_with_itself": 1, "bond_lengths_ang": {"H": [1.01, 1.01], "surface Cu": [1.94, 1.94]}, "height_over_the_clean_face's_outermost_heavy_atom_ang": 1.6, "binding_energy_eV": {"r²SCAN": 397.55, "RPBE": 397.61, "PBEsol": 397.67}, "shifts": [{"from": "free NH3's N bonded to 3 H", "eV": {"r²SCAN": -3.38, "RPBE": -3.53, "PBEsol": -3.16}, "initial-state_part_in_r²SCAN_eV": 0.99, "final-state_part_in_r²SCAN_eV": -4.37}], "in_r²SCAN": {"bader_charge_without_and_with_the_hole_e": [-1.25, -1.22], "species'_gain_of_bader_electrons_with_the_hole": 0.53, "correction_for_the_hole's_images_already_included_eV": -0.01}}, {"line": "Cu 2p3/2", "atom": "Cu2", "which_is": "surface Cu bonded to 8 Cu, and to N of the species", "atoms_like_it_with_itself": 2, "bond_lengths_ang": {"Cu": "2.48 to 2.64", "species N": [1.94]}, "height_over_the_clean_face's_outermost_heavy_atom_ang": 0.1, "binding_energy_eV": {"r²SCAN": 932.38, "RPBE": 932.4, "PBEsol": 932.41}, "shifts": [{"from": "the substrate's own line", "eV": {"r²SCAN": -0.43, "RPBE": -0.41, "PBEsol": -0.4}, "initial-state_part_in_r²SCAN_eV": -0.34, "final-state_part_in_r²SCAN_eV": -0.09}], "in_r²SCAN": {"bader_charge_without_and_with_the_hole_e": [0.22, 0.7], "correction_for_the_hole's_images_already_included_eV": 0.0}}], "agreement_of_the_functionals": {"shifts_whose_sign_they_agree_on": 2, "shifts_whose_sign_they_disagree_on": 0, "their_mean_span": "0.20 eV, or 10% of the shifts' mean size"}, "clean_face's_top_atoms'_binding_energies_in_r²SCAN_eV": ["Cu bonded to 8 Cu, 0.0 Å deep: 932.43", "Cu bonded to 12 Cu, 1.7 Å deep: 932.76"], "structure": {"about": "In Å, with z along the outward normal. The atoms with lines are numbered, and the rest of the species and the slab's nearest atoms follow.", "cell_ang": [[10.07, 0.0, 0.0], [0.0, 10.07, 0.0], [0.0, 0.0, 18.0]], "atoms": ["N1 0.00 0.00 0.00", "Cu2 0.00 1.32 -1.43", "H 0.82 0.00 0.60", "H -0.82 0.00 0.60", "Cu 0.00 -1.32 -1.43", "Cu 0.00 3.80 -1.58", "Cu -1.24 2.50 -3.29", "Cu 1.24 2.50 -3.29", "Cu 2.56 1.27 -1.60", "Cu -2.56 1.27 -1.60", "Cu -1.24 0.00 -3.30", "Cu 1.24 0.00 -3.29", "Cu 2.56 -1.27 -1.60", "Cu -2.56 -1.27 -1.60", "Cu 2.52 3.78 -1.58", "Cu -2.51 3.78 -1.58"]}, "run_times": ["the ground state of a slab in VASP, in PBEsol and then RPBE and then r²SCAN (67 atoms): 2,031 s on 16 vCPUs (AMD EPYC).", "a core hole of a slab in VASP, in PBEsol and then RPBE and then r²SCAN, 2 runs (67 atoms): 1,258 to 1,454 s each on 16 vCPUs (AMD EPYC, Intel Xeon)."]}